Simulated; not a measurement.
{"material": "amorphous SiO₂/largely crystalline HfO₂ with an oxide layer of 75% Dy and 25% Ge", "family": "dipole layers between amorphous silica and largely crystalline hafnia", "design": {"dopant": "Ge", "codopant": "Dy", "share": 75}, "added_cations_1e14_per_cm2": {"Dy": 5.44, "Ge": 1.81}, "method": "Learned potentials made this structure. NEP89 quenched the two films, and PET-MAD relaxed them, and then, with every mass set to 25 u, melted the middle of the stack at 5000 K, held it at 3200 K for 4.5 ps, cooled it to 1400 K in 9 ps and then to 100 K, and relaxed it. r²SCAN in our DFT code at 500 eV (PAW, Γ point, dipole correction) then relaxed it for up to 12 steps, towards 0.12 eV/Å. Atoms tagged 0 stayed where the potentials put them, and those tagged 2 moved as one body. The undoped stacks' and crystalline oxides' values were calculated beforehand in our DFT code, with the same PAW files. A threshold shift is the vacuum step of a blank, which is the same stack with a layer of HfO₂, less this stack's. The learned potential is poor for open 4f shells, so it melted Y in place of Dy, and only the DFT relaxation tells the two apart. There Dy is trivalent, with its 4f electrons held in the core, so their levels are left out of the gap.", "check_against_measurements": "This method missed its check: for six elements, differences between mean shifts were 0.32 V off, where 0.25 was allowed and predicting no change gives 0.44. That supports a large change's direction, and not its size. The other quantities are unchecked. Measured with Dy alone, in other stacks: about −0.25 V from a 1 nm cap, of which an unknown share reached the interface (Van Elshocht et al., Journal of Vacuum Science and Technology B 27, 209, 2009). No measured shift was compared for Ge.", "limits": "There is no silicon channel, gate metal or fixed charge, and the layer was put at the interface by hand. The potentials have no explicit long-range electrostatics. PET-MAD's energies favour large dipoles more than r²SCAN's do, so it probably exaggerates differences between layers. The slab's free faces can set its gap. The melt's height is fixed by an assumed volume for each oxide, which the added thickness mostly repeats.", "note": "This is one small glass. Its step scatters from glass to glass by 0.6 to 1.2 V, depending on the layer, so only the mean of many is a prediction. A state's shares are as our DFT code divides it among the atoms, and another division would give other shares.", "caution": "Some of these results are doubtful; see the notes after them.", "zero_of_the_shifts": "The blank only adds HfO₂ to HfO₂, which should shift nothing, yet its vacuum step lies 0.26 ± 0.05 V from that of the stack with no layer, for an unknown cause. So the zero of these shifts is unsure by about that much, and those from the blank were mostly more negative than the measured ones.", "threshold_shift_of_all_cells_V": {"mean": -0.312, "standard_error": 0.073, "cells": 125, "mean_from_the_stack_with_no_layer": -0.043}, "r2SCAN": {"vacuum_step_hafnia_less_silica_eV": -0.702, "slab_gap_eV": 4.13, "highest_filled_state_shares": {"O": 0.95, "Si": 0.0, "Hf": 0.04, "Dy": 0.01, "Ge": 0.0}, "lowest_empty_state_shares": {"O": 0.57, "Si": 0.05, "Hf": 0.29, "Dy": 0.05, "Ge": 0.05}, "threshold_shift_V": -0.822, "largest_force_left_eV_per_angstrom": 0.088, "dopants": {"Dy": {"effective_coordination_number": 5.55, "oxygen_bond_angstrom": 2.276, "share_of_its_oxygens_on_Si": 0.52, "share_of_its_oxygens_on_Hf": 0.52}, "Ge": {"effective_coordination_number": 3.92, "oxygen_bond_angstrom": 1.762, "share_of_its_oxygens_on_Si": 0.38, "share_of_its_oxygens_on_Hf": 0.38}}, "Si_O_Si_bridges": 39, "oxygens_on_one_Si": 18, "O_O_bonds": 0}, "structure_from_the_learned_potentials": {"cell_angstrom": [10.5, 10.5, 29.0], "elements": "O Si Si O O O Si O O O O Si O Si Si O Si Si O O O Si Si O O O O O O O O O Si O O O Si Si O O O Si O O O O Si O Si O Si O O O O Si O O Si Si O O Si Si O O Si O Si O O O Hf O O Hf O O Hf O O O Hf Hf Hf O O Hf O O Hf O O Hf O O O Hf O O O O O O Hf Hf O O O O O O O O O O O Hf Hf O O O O O O Hf Hf O O Hf O O Hf Hf Hf O O O O Hf O Hf Hf Hf O O Dy Dy O O O O O O Ge Dy O O Dy Dy O O Dy Ge O", "tags": "110111100111101011111011101101111001010000000011000001100111110010010000122122112221122122111222111111122111211212221221112122122211222221111221111111111111111111111", "positions_angstrom": [[1.439, 2.181, 8.997], [1.808, 8.4, 9.341], [0.545, 3.571, 8.738], [4.52, 8.174, 15.845], [0.052, 4.278, 10.041], [9.72, 1.239, 13.286], [3.921, 1.882, 11.271], [4.433, 6.752, 5.151], [5.133, 9.379, 5.646], [5.414, 9.722, 10.583], [4.812, 5.488, 9.416], [2.894, 6.01, 14.548], [8.991, 8.988, 14.146], [8.955, 9.348, 6.787], [5.278, 9.998, 12.221], [5.259, 4.156, 5.206], [9.569, 7.674, 10.629], [7.32, 9.218, 14.145], [0.603, 7.871, 10.251], [4.805, 1.6, 9.893], [3.939, 5.74, 13.39], [8.358, 6.497, 8.041], [3.608, 8.864, 14.637], [4.069, 3.41, 11.63], [2.342, 1.446, 11.253], [4.256, 7.725, 7.588], [8.864, 6.575, 9.584], [9.453, 6.843, 12.006], [6.817, 6.023, 7.964], [4.647, 0.967, 12.413], [7.391, 9.179, 20.134], [6.794, 9.948, 12.805], [5.794, 0.392, 9.428], [9.848, 2.943, 7.763], [9.446, 10.3, 8.001], [1.397, 5.451, 14.733], [4.066, 5.213, 5.585], [1.38, 0.931, 10.042], [5.896, 3.523, 7.617], [5.955, 1.586, 5.691], [10.474, 4.151, 5.474], [6.244, 3.152, 6.071], [1.408, 8.662, 7.824], [2.59, 8.597, 5.583], [10.284, 9.016, 5.862], [8.441, 7.936, 7.361], [3.65, 4.07, 16.692], [3.729, 5.541, 15.964], [6.064, 0.06, 6.305], [7.864, 3.404, 5.884], [1.165, 8.214, 6.291], [2.559, 4.74, 5.137], [1.379, 4.453, 7.64], [7.442, 0.621, 9.559], [10.248, 0.702, 10.292], [1.242, 4.994, 6.088], [0.971, 6.608, 6.12], [2.792, 7.055, 9.397], [9.851, 2.648, 14.128], [8.966, 10.474, 9.565], [0.828, 9.138, 13.027], [6.928, 4.366, 10.042], [9.262, 3.897, 6.549], [3.867, 6.323, 8.378], [2.104, 9.953, 9.772], [5.434, 0.229, 7.805], [4.122, 8.143, 5.99], [8.772, 9.059, 10.379], [6.134, 4.733, 8.678], [9.126, 5.378, 7.191], [7.634, 10.082, 6.148], [3.843, 5.244, 7.184], [1.931, 1.248, 15.966], [5.564, 7.723, 22.046], [5.562, 10.446, 21.853], [8.974, 9.457, 16.487], [9.063, 7.722, 22.045], [7.315, 5.236, 23.808], [0.334, 7.71, 18.649], [1.669, 6.25, 18.002], [9.066, 10.446, 21.854], [0.313, 2.796, 23.858], [9.063, 3.944, 23.435], [7.247, 7.694, 18.771], [9.002, 4.698, 19.612], [3.812, 5.237, 23.808], [9.061, 2.472, 22.045], [1.976, 4.993, 19.707], [3.812, 8.045, 23.86], [7.313, 2.795, 23.863], [9.049, 10.443, 19.738], [0.246, 1.159, 20.166], [0.551, 6.493, 20.265], [9.065, 9.193, 23.436], [0.314, 8.045, 23.859], [0.314, 10.487, 23.81], [3.806, 6.329, 19.995], [3.825, 2.256, 18.621], [2.458, 3.906, 17.814], [9.056, 8.811, 18.407], [5.733, 6.343, 17.97], [5.383, 8.816, 18.715], [6.58, 4.887, 15.524], [0.312, 5.237, 23.808], [2.064, 3.943, 23.434], [6.111, 6.795, 15.849], [3.85, 3.683, 20.02], [2.944, 10.253, 15.14], [7.313, 10.486, 23.81], [3.767, 0.811, 20.138], [4.967, 3.836, 17.65], [9.065, 5.196, 21.85], [7.135, 3.798, 19.358], [2.064, 10.446, 21.853], [5.564, 5.197, 21.852], [5.564, 2.472, 22.047], [5.544, 1.31, 18.252], [5.564, 3.943, 23.435], [7.313, 6.608, 22.334], [0.342, 3.947, 19.811], [7.41, 1.178, 20.21], [0.241, 9.178, 20.093], [2.064, 2.471, 22.045], [9.119, 5.728, 14.952], [3.814, 2.796, 23.861], [3.813, 1.356, 22.336], [5.506, 4.982, 19.621], [7.314, 8.045, 23.862], [2.062, 5.197, 21.851], [2.064, 9.193, 23.436], [7.193, 6.258, 20.199], [2.121, 8.903, 18.477], [0.312, 6.607, 22.334], [5.564, 9.193, 23.436], [0.312, 1.357, 22.335], [2.063, 7.723, 22.043], [3.813, 10.487, 23.811], [2.19, 1.111, 17.959], [9.207, 6.286, 18.414], [1.783, 10.44, 19.758], [8.711, 0.648, 17.749], [7.312, 1.357, 22.336], [3.813, 6.608, 22.334], [5.793, 10.461, 19.769], [7.31, 10.158, 15.459], [0.157, 0.012, 15.59], [10.462, 5.203, 16.66], [7.482, 2.497, 17.492], [9.176, 3.786, 17.724], [10.394, 7.805, 16.395], [7.505, 7.857, 16.73], [9.744, 3.821, 13.047], [4.372, 9.019, 13.186], [6.718, 7.721, 14.188], [10.339, 10.229, 13.835], [3.706, 7.528, 18.042], [2.503, 7.632, 14.512], [0.63, 2.604, 15.139], [5.237, 5.037, 11.816], [0.087, 7.224, 14.049], [3.439, 2.663, 15.9], [7.172, 4.71, 12.834], [8.873, 4.719, 11.254], [7.914, 4.568, 14.418], [8.45, 2.936, 15.03]]}, "structure_after_r2SCAN": {"cell_angstrom": [10.5, 10.5, 29.0], "elements": "O Si Si O O O Si O O O O Si O Si Si O Si Si O O O Si Si O O O O O O O O O Si O O O Si Si O O O Si O O O O Si O Si O Si O O O O Si O O Si Si O O Si Si O O Si O Si O O O Hf O O Hf O O Hf O O O Hf Hf Hf O O Hf O O Hf O O Hf O O O Hf O O O O O O Hf Hf O O O O O O O O O O O Hf Hf O O O O O O Hf Hf O O Hf O O Hf Hf Hf O O O O Hf O Hf Hf Hf O O Dy Dy O O O O O O Ge Dy O O Dy Dy O O Dy Ge O", "tags": "110111100111101011111011101101111001010000000011000001100111110010010000122122112221122122111222111111122111211212221221112122122211222221111221111111111111111111111", "positions_angstrom": [[1.441, 2.182, 8.979], [1.803, 8.4, 9.342], [0.545, 3.571, 8.738], [4.5, 8.236, 15.596], [0.072, 4.291, 10.036], [9.779, 1.298, 13.08], [3.917, 1.938, 11.227], [4.433, 6.752, 5.151], [5.133, 9.379, 5.646], [5.33, 9.749, 10.44], [4.816, 5.487, 9.405], [2.878, 6.086, 14.331], [8.949, 9.052, 13.914], [8.955, 9.348, 6.787], [5.228, 10.018, 12.067], [5.259, 4.156, 5.206], [9.555, 7.701, 10.623], [7.278, 9.209, 13.895], [0.581, 7.856, 10.211], [4.809, 1.677, 9.845], [3.964, 5.913, 13.197], [8.358, 6.497, 8.041], [3.557, 8.911, 14.425], [4.061, 3.458, 11.609], [2.342, 1.474, 11.23], [4.256, 7.725, 7.588], [8.845, 6.595, 9.58], [9.419, 6.866, 11.987], [6.817, 6.023, 7.964], [4.66, 0.999, 12.33], [7.311, 9.263, 19.842], [6.766, 9.94, 12.56], [5.787, 0.454, 9.392], [9.848, 2.943, 7.763], [9.446, 10.3, 8.001], [1.424, 5.451, 14.509], [4.066, 5.213, 5.585], [1.379, 0.936, 10.028], [5.896, 3.523, 7.617], [5.955, 1.586, 5.691], [10.474, 4.151, 5.474], [6.244, 3.152, 6.071], [1.408, 8.662, 7.824], [2.59, 8.597, 5.583], [10.284, 9.016, 5.862], [8.441, 7.936, 7.361], [3.613, 4.097, 16.354], [3.746, 5.606, 15.714], [6.064, 0.06, 6.305], [7.864, 3.404, 5.884], [1.165, 8.214, 6.291], [2.559, 4.74, 5.137], [1.379, 4.453, 7.64], [7.438, 0.666, 9.548], [10.243, 0.724, 10.27], [1.242, 4.994, 6.088], [0.971, 6.608, 6.12], [2.792, 7.054, 9.392], [9.773, 2.65, 14.001], [8.956, 10.499, 9.556], [0.808, 9.135, 12.824], [6.938, 4.356, 10.017], [9.262, 3.897, 6.549], [3.867, 6.323, 8.378], [2.09, 9.954, 9.775], [5.434, 0.229, 7.805], [4.122, 8.143, 5.99], [8.76, 9.085, 10.366], [6.134, 4.733, 8.678], [9.126, 5.378, 7.191], [7.634, 10.082, 6.148], [3.843, 5.244, 7.184], [1.882, 1.305, 15.693], [5.509, 7.799, 21.717], [5.508, 10.522, 21.523], [8.87, 9.556, 16.227], [9.008, 7.798, 21.715], [7.26, 5.312, 23.478], [0.254, 7.753, 18.274], [1.638, 6.302, 17.665], [9.011, 10.522, 21.524], [0.258, 2.871, 23.528], [9.008, 4.019, 23.105], [7.131, 7.789, 18.474], [8.922, 4.759, 19.276], [3.757, 5.313, 23.478], [9.006, 2.548, 21.715], [1.936, 5.105, 19.402], [3.758, 8.121, 23.53], [7.258, 2.871, 23.534], [8.978, 10.51, 19.417], [0.189, 1.228, 19.835], [0.522, 6.587, 19.944], [9.01, 9.268, 23.107], [0.259, 8.12, 23.53], [0.259, 10.563, 23.481], [3.753, 6.422, 19.687], [3.75, 2.315, 18.331], [2.372, 3.945, 17.43], [8.946, 8.843, 18.127], [5.661, 6.399, 17.683], [5.3, 8.878, 18.43], [6.603, 4.885, 15.405], [0.257, 5.313, 23.478], [2.009, 4.018, 23.105], [6.059, 6.803, 15.585], [3.765, 3.772, 19.697], [2.902, 10.307, 14.895], [7.258, 10.561, 23.48], [3.706, 0.893, 19.834], [4.895, 3.86, 17.342], [9.01, 5.272, 21.521], [7.028, 3.874, 19.04], [2.009, 10.521, 21.523], [5.509, 5.273, 21.522], [5.509, 2.548, 21.718], [5.442, 1.354, 17.923], [5.509, 4.019, 23.105], [7.258, 6.684, 22.005], [0.314, 4.055, 19.355], [7.334, 1.259, 19.881], [0.162, 9.248, 19.723], [2.009, 2.547, 21.716], [9.206, 5.643, 14.925], [3.758, 2.872, 23.531], [3.758, 1.432, 22.006], [5.442, 5.053, 19.317], [7.259, 8.12, 23.532], [2.007, 5.272, 21.522], [2.009, 9.268, 23.106], [7.168, 6.33, 19.87], [2.083, 8.961, 18.179], [0.258, 6.683, 22.004], [5.509, 9.269, 23.107], [0.257, 1.432, 22.005], [2.008, 7.799, 21.714], [3.758, 10.562, 23.482], [2.134, 1.176, 17.648], [9.245, 6.25, 18.036], [1.711, 10.489, 19.443], [8.59, 0.706, 17.45], [7.258, 1.433, 22.007], [3.758, 6.684, 22.004], [5.724, 10.536, 19.457], [7.188, 10.163, 15.19], [0.104, 0.14, 15.339], [10.629, 4.827, 16.512], [7.327, 2.562, 17.169], [9.085, 3.695, 17.496], [10.366, 8.058, 16.123], [7.438, 7.893, 16.447], [9.669, 3.866, 12.972], [4.308, 9.022, 12.974], [6.71, 7.694, 13.915], [10.325, 10.242, 13.602], [3.633, 7.583, 17.719], [2.438, 7.689, 14.353], [0.501, 2.749, 15.082], [5.263, 5.086, 11.738], [0.057, 7.237, 14.034], [3.381, 2.729, 15.511], [7.168, 4.774, 12.748], [8.857, 4.774, 11.19], [7.95, 4.585, 14.31], [8.339, 2.871, 14.846]]}, "notes_on_the_results": {"known_limit": "Where our DFT code holds a lanthanide's 4f shell in the core, it uses pslibrary's PAW files with an added f projector. That projector was set by agreement with VASP, so a repeat in VASP isn't wholly independent. "}, "run_times": ["melt and quench of 2 cells with the learned potential PET-MAD, 64 runs (165 atoms): 2,456 to 5,057 s each on 4 vCPUs (AMD EPYC, Intel Xeon).", "r²SCAN relaxation in our DFT code, 128 runs (165 atoms): 150 to 1,393 s each on 16 vCPUs (AMD EPYC, Intel Xeon).", "HSE06 single point in our DFT code, 3 runs (165 atoms): 461 to 1,679 s each on 16 vCPUs (AMD EPYC, Intel Xeon)."]}